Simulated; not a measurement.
{"formula": "CuPtF6", "space_group": "P-1", "property": "refractive index and optical absorption", "method": {"name": "r²SCAN by independent particles, moved to HSE06's gap, without excitons, local fields, phonons or spin–orbit coupling", "program": "dft", "known_error": "We have no test on magnets, and in our tests on 54 other crystals with direct gaps over 1.2 eV, it missed the refractive index measured below the gap by 3% on average."}, "notes": ["The onsets share the error of HSE06's gap. In our tests on 44 magnetic insulators of 3d metals, HSE06 missed the measured gap, mostly an edge of absorption, by 0.7 eV on average, and was usually too wide.", "Coordinates of k are in the reciprocal axes of the conventional cell.", "The remaining notes are on the crystal's structure and ground state.", "r²SCAN can choose the wrong magnetic order, or give one to a crystal that really has none."], "caution": "Some of these results are doubtful; see the notes after them.", "structure": {"cell": {"a": 4.906, "b": 4.918, "c": 9.628, "alpha": 75.64, "beta": 75.81, "gamma": 60.55}, "sites": [["Cu", "1a", 0, 0, 0], ["Cu", "1h", 0.5, 0.5, 0.5], ["Pt", "2i", 0.218, 0.2758, 0.2499], ["F", "2i", 0.0519, 0.7015, 0.8749], ["F", "2i", 0.1518, 0.4519, 0.6245], ["F", "2i", 0.1934, 0.911, 0.3706], ["F", "2i", 0.2527, 0.647, 0.1261], ["F", "2i", 0.4183, 0.9924, 0.8714], ["F", "2i", 0.4983, 0.2439, 0.3734]], "relaxed_in": "r²SCAN", "starting_structure": "a calculated one from the Alexandria database"}, "values": {"refractive_index_at_long_wavelengths": 1.8, "electronic_permittivity": 3.23, "refractive_index_at_589_nm": 1.84, "refractive_index_at_589_nm_by_polarisation": {"at 6° from b": 1.82, "at 26° from a": 1.83, "nearly perpendicular to the ab plane": 1.88}, "birefringence_at_long_wavelengths": 0.05, "birefringence_at_589_nm": 0.059, "abbe_number": 22, "onset_of_direct_absorption_at_1_per_μm_eV": 3.57, "onset_above_band_gap_eV": 0.03, "onset_of_direct_absorption_at_10_per_μm_eV": 4.4, "direct_absorption_at_589_nm_per_μm": 0, "efficiency_of_an_ideal_solar_cell_0.5_μm_thick_by_direct_absorption_percent": 0.9}, "ground_state": {"method": "r²SCAN", "program": "dft", "energy_above_hull_meV_per_atom": 0, "magnetic_order": "ferromagnetic", "kind_of_order_is_decided_in_this_method": false}, "notes_on_the_results": {"notes": ["Every transition is moved up by 2.70 eV, which makes the least direct gap 3.55 eV, as in HSE06. That is also its band gap, to within 0.02 eV.", "The transition across r²SCAN's least direct gap, at a point near k = (0.21, 0.2, 0.55), is forbidden or nearly so: its Kane energy 2|p|²/m is under 0.01 eV. No transition at that point up to 3.0 eV higher has a mean Kane energy of 1 eV.", "The polarisations' onsets lie close together: their spread, from where one reaches 1 per μm to where all do, is 0.04 eV.", "The mean indices, the absorption, its onsets and the efficiency are from n and k averaged over the three principal polarisations, whose permittivities are the eigenvalues of the complex tensor. The electronic permittivity is the mean of those eigenvalues in the static limit, and so needn't be the mean index squared.", "The shift exceeds the gap that it corrects, so the strength of the absorption near the edge is uncertain. Where that absorption is strong, the index is uncertain too, even at long wavelengths. In a magnet one shift for all transitions is crude, and those within an ion's own shell, which colour many such crystals, are missing. If p, d or f levels of Pt form a band edge, spin–orbit coupling mixes them, which can brighten a weak or forbidden transition, though not one that parity forbids.", "The remaining notes are on the crystal's structure and ground state.", "The starting structure has space group R-3 with 8 atoms in the primitive cell.", "The magnetic order is undecided, since an order that lay near or below parallel spins in rougher runs has no final run on this structure.", "Without a U, the gap in r²SCAN of a compound with moments on an open d shell can be several times too narrow.", "The search for the ground state also went on from the structure and moments of another calculation of this crystal, which had ended lower than its usual starts, and whose times aren't counted here. That calculation began from the measured structure."]}, "run_times": {"this_property": ["HSE06 single point with band energies (16 atoms, 60 k-points, bands at 13 k-points, spin-polarised): 1.7 min on 16 vCPUs (Intel Xeon).", "PBEsol+U single point (16 atoms, 18 k-points, spin-polarised): 10 s on 4 vCPUs (Intel Xeon).", "PBEsol+U single point (16 atoms, 18 k-points, spin-polarised): 8 s on 16 vCPUs (Intel Xeon).", "PBEsol+U search for the lowest filling of the orbitals (16 atoms, 18 k-points, spin-polarised, light settings): 31 s on 4 vCPUs (Intel Xeon).", "HSE06 single point with band energies (16 atoms, 60 k-points, bands at 13 k-points, spin-polarised): 11 min on 16 vCPUs (Intel Xeon).", "r²SCAN single point with independent-particle optics, 2 runs (16 atoms, 224 k-points, spin-polarised): 3.6 min (1 k-point for the optics, 31 empty bands) and 1.8 h (55 empty bands, k·p interpolation between the k-points) on 4 vCPUs (Intel Xeon).", "Together these used 11 vCPU-hours."]}}